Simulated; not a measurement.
{"formula": "Ba2Mg4SnGe3", "space_group": "P-4m2", "property": "Mössbauer parameters", "of": {"nucleus": "119Sn"}, "method": {"name": "r²SCAN", "program": "dft", "known_error": "In our tests its isomer shifts missed 27 measured ones by 0.12 mm/s on average, and its splittings were typically a quarter off, and too large for tin(II)."}, "notes": ["The parameters are for atoms at rest. Velocities are for the γ ray of 23.87 keV. The splitting has the sign of eQVzz, for the excited level's tabulated quadrupole moment Q of −132 mb (Stone, IAEA, INDC(NDS)-0833, 2021).", "The isomer shift is against CaSnO₃ or SnO₂, from the density at the nucleus by a straight line that is fitted to the measured shifts of 27 sites. How well it ranks similar crystals hasn't been tested.", "Spin–orbit coupling is left out, which can move the gradients at and beside Sn. In our tests it moved some heavy elements' by next to nothing, and Bi's in Bi₂Se₃ by over half."], "values": {"sites": {"Sn": {"isomer_shift_mm_per_s": 2.17, "quadrupole_splitting_mm_per_s": 2.26, "Vzz_1e21_V_per_m2": -27.3, "asymmetry": 0, "Vzz_axis": "along c"}}}, "structure": {"cell": {"a": 4.717, "c": 11.554}, "sites": [["Ba", "2g", 0, 0.5, 0.2456], ["Mg", "1a", 0, 0, 0], ["Mg", "1b", 0.5, 0.5, 0], ["Mg", "2g", 0, 0.5, 0.6408], ["Sn", "1c", 0.5, 0.5, 0.5], ["Ge", "1d", 0, 0, 0.5], ["Ge", "2g", 0, 0.5, 0.8705]], "relaxed_in": "r²SCAN", "starting_structure": "a calculated one from the Alexandria database"}, "ground_state": {"method": "r²SCAN", "program": "dft", "energy_above_hull_meV_per_atom": 29, "magnetic_order": "none"}, "notes_on_the_results": {"notes": ["By Löwdin's projections, Sn's valence shell holds 1.59 s and 3.25 p electrons, of which the p orbital along the axis of Vzz holds 1.36 electrons, and the two across it 0.95 each on average. These counts move charge from anions to cations, so they compare only between sites with like neighbours, and to about 0.03 electron. In our tests such counts followed large changes of a gradient, but not always those of about 10%. In a few test crystals an s electron was worth about +3.6 mm/s of shift, and a p electron −0.4."]}, "run_times": {"this_property": ["r²SCAN single point with electric field gradients, 2 runs (10 atoms): 15 s (726 k-points) and 25 s (1,440 k-points) on 16 vCPUs (AMD EPYC).", "r²SCAN single point (10 atoms, 384 k-points): 35 s on 4 vCPUs (AMD EPYC).", "Together these used 13 vCPU-minutes."]}}